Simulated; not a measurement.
{"formula": "ZrCu2Zn", "space_group": "Fm-3m", "property": "shifts of the vibrations at Γ with pressure", "method": {"name": "harmonic modes at Γ, from force constants by perturbation theory in r²SCAN, in cells with 2% less and more volume, with the shape and atoms relaxed", "program": "The DFT code, with our own scripts for the modes and their slopes", "known_error": "In our only test on a metal, Sb, the slope was nearly twice the measured one, while in 14 insulators without moments, half of 62 measured slopes, all under 10 cm⁻¹ per GPa, were met within 0.4."}, "notes": ["A Grüneisen parameter is −d ln ν/d ln V, and a slope is that times the frequency over the bulk modulus, both at zero pressure and 0 K.", "In our tests, two codes' Grüneisen parameters differed by up to 0.15 for lines above 170 cm⁻¹, and mostly by up to 0.4 for those from 90 to 150, and none under 90 was compared. For a line near 90 cm⁻¹ that pressure softens fast, they were −5.9 and −4.4.", "In our tests on 20 non-magnetic metals in r²SCAN, 1.5 times the k-points along each axis changed the highest line's Grüneisen parameter by 3% or less in 18, and by 10 and 14% in the other two.", "The k-points can move a metal's low modes far: in our tests a denser mesh raised one by half in one metal, and made a large imaginary one real in another."], "caution": "Some of these results are doubtful; see the notes after them.", "structure": {"cell": {"a": 6.16}, "sites": [["Zr", "4a", 0, 0, 0], ["Cu", "8c", 0.25, 0.25, 0.25], ["Zn", "4b", 0.5, 0.5, 0.5]], "relaxed_in": "r²SCAN", "starting_structure": "a measured one from the Crystallography Open Database"}, "values": {"highest_mode_slope_cm-1_per_GPa": 2.8, "highest_mode_gruneisen_parameter": 1.7, "least_gruneisen_parameter_of_modes_from_50_cm-1": 1.7, "modes": [{"frequency_cm-1": 138, "symmetry": "T2g", "allowed_in": "Raman", "gruneisen_parameter": 2.4, "slope_cm-1_per_GPa": 2.4, "kinetic_energy_and_motion": "Cu 100%"}, {"frequency_cm-1": 160, "symmetry": "T1u", "allowed_in": "infrared", "gruneisen_parameter": 2.3, "slope_cm-1_per_GPa": 2.7, "kinetic_energy_and_motion": "Zn 76%, Cu 18%"}, {"frequency_cm-1": 224, "symmetry": "T1u", "allowed_in": "infrared", "gruneisen_parameter": 1.7, "slope_cm-1_per_GPa": 2.8, "kinetic_energy_and_motion": "Zr 62%, Cu 37%"}], "bulk_modulus_GPa": 136}, "ground_state": {"method": "r²SCAN", "program": "dft", "energy_above_hull_meV_per_atom": 0, "magnetic_order": "none"}, "notes_on_the_results": {"notes": ["If it's really a metal, free electrons largely hide the infrared lines.", "A separate calculation of its harmonic spectrum, by frozen waves, found no imaginary mode at its own wavevectors."]}, "run_times": {"this_property": ["r²SCAN relaxation in a fixed cell, 3 runs (4 atoms, 15×15×15 k-mesh, 1 step): 8 s each on 4 vCPUs (AMD EPYC), summing to 24 s.", "r²SCAN DFPT Γ-point phonons with their ground state, 3 runs (4 atoms, 15×15×15 k-mesh): 83 s to 2.1 min each on 16 vCPUs (AMD EPYC), summing to 5.0 min.", "Together these used 82 vCPU-minutes."]}}